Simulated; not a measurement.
{"material": "amorphous SiO₂/largely crystalline HfO₂ with an oxide layer of Li, at 3.6×10¹⁴ cations/cm²", "family": "thinner and thicker dipole layers between amorphous silica and largely crystalline hafnia", "design": {"dopant": "Li", "codopant": null, "share": 50, "cations": 4}, "added_cations_1e14_per_cm2": {"Li": 3.63}, "method": "Learned potentials made this structure. NEP89 quenched the two films, and PET-MAD relaxed them, and then, with every mass set to 25 u, melted the middle of the stack at 5000 K, held it at 3200 K for 4.5 ps, cooled it to 1400 K in 9 ps and then to 100 K, and relaxed it. r²SCAN at 500 eV (PAW, Γ point, dipole correction) then relaxed it for up to 12 steps, towards 0.12 eV/Å. Atoms tagged 0 stayed where the potentials put them, and those tagged 2 moved as one body. The undoped stacks' and crystalline oxides' values were calculated beforehand in the DFT code, with the same PAW files. A threshold shift is the vacuum step of a blank, which is the same stack with a layer of HfO₂, less this stack's. The blank's layer has as many cations as this one. What HSE06 adds to the blank is taken from a blank with eight. No cell was tested for whether bonds still join the silica to the hafnia.", "check_against_measurements": "At this dose the method failed its check. With La, Al and Y, mean shifts from the blank were 0.165 V off, where predicting no shift gives 0.166, though the three came out in the measured order. From the stack with no layer, which wasn't the check's zero, they were 0.05 V off. The measured values were interpolated or scaled from other doses, and the other elements and quantities are unchecked at this one. No measured shift was compared for Li.", "limits": "There is no silicon channel, gate metal or fixed charge, and the layer was put at the interface by hand. The potentials have no explicit long-range electrostatics. PET-MAD's energies favour large dipoles more than r²SCAN's do, so it probably exaggerates differences between layers. The slab's free faces can set its gap. The melt's height is fixed by an assumed volume for each oxide, which the added thickness mostly repeats.", "note": "This is one small glass. Its step scatters from glass to glass by 0.6 to 1.2 V, depending on the layer, so only the mean of many is a prediction. A state's shares are as the DFT code divides it among the atoms, and another division would give other shares.", "zero_of_the_shifts": "The blank only adds HfO₂ to HfO₂, which should shift nothing, yet its vacuum step lies 0.21 ± 0.05 V from that of the stack with no layer, for an unknown cause. So the zero of these shifts is unsure by about that much, and those from the blank were mostly more negative than the measured ones.", "threshold_shift_of_all_cells_V": {"mean": -0.721, "standard_error": 0.085, "cells": 127, "mean_from_the_stack_with_no_layer": -0.509}, "r2SCAN": {"vacuum_step_hafnia_less_silica_eV": 1.014, "slab_gap_eV": 3.073, "highest_filled_state_shares": {"O": 0.95, "Si": 0.0, "Hf": 0.05, "Li": 0.0}, "lowest_empty_state_shares": {"O": 0.68, "Si": 0.3, "Hf": 0.01, "Li": 0.02}, "threshold_shift_V": -2.388, "largest_force_left_eV_per_angstrom": 0.109, "dopants": {"Li": {"effective_coordination_number": 2.8, "oxygen_bond_angstrom": 1.928, "share_of_its_oxygens_on_Si": 0.62, "share_of_its_oxygens_on_Hf": 0.62}}, "Si_O_Si_bridges": 41, "oxygens_on_one_Si": 13, "O_O_bonds": 0}, "structure_from_the_learned_potentials": {"cell_angstrom": [10.5, 10.5, 27.0], "elements": "O O O O Si O Si O O O O O Si O O Si Si Si O Si Si O O O Si O Si O O Si O O O Si O O O O O Si Si O O Si O O O O O Si Si O O O O O O Si Si O Si O O O Si Si O O Si O O Si O Hf Hf O O O O O O O O O O O O Hf O O Hf Hf O O O Hf Hf O O Hf O Hf Hf O Hf Hf Hf Hf O O Hf O Hf O O O O O O O O O O Hf O O O O Hf Hf Hf Hf O O O O Hf O Hf O O Hf O O Li O Li Li O Li", "tags": "010011110010000101000110111100010010000011101100100010111111000110101101212112222211122112221222111211121121112222121111211121222112122222212111111111", "positions_angstrom": [[7.958, 3.794, 7.628], [6.178, 8.561, 9.984], [5.118, 6.359, 5.328], [9.864, 5.05, 6.077], [2.854, 9.737, 9.519], [0.646, 2.941, 9.697], [3.508, 3.182, 11.181], [6.438, 0.632, 13.5], [9.252, 0.925, 7.78], [0.346, 1.408, 5.646], [5.938, 6.176, 11.264], [6.62, 9.999, 7.642], [1.799, 3.466, 8.591], [5.679, 4.941, 7.417], [5.818, 0.955, 5.469], [9.194, 7.88, 12.14], [1.825, 1.175, 6.324], [6.48, 3.38, 14.96], [1.164, 7.209, 6.535], [4.845, 2.131, 6.02], [5.746, 4.946, 5.784], [6.367, 3.925, 9.699], [7.986, 2.829, 14.778], [1.703, 10.051, 6.33], [1.231, 1.632, 10.541], [7.603, 8.062, 11.981], [6.105, 7.807, 11.451], [8.134, 4.498, 11.471], [5.318, 7.782, 7.658], [0.31, 5.913, 7.109], [3.46, 8.271, 5.983], [3.584, 4.458, 12.149], [8.858, 8.914, 8.809], [5.643, 9.071, 8.591], [2.785, 9.074, 10.956], [2.117, 8.838, 8.408], [7.311, 4.863, 5.319], [4.976, 3.59, 5.268], [1.847, 2.175, 7.612], [2.095, 8.552, 6.81], [9.014, 7.328, 9.312], [9.834, 7.454, 10.698], [7.641, 0.737, 9.891], [9.296, 1.217, 6.15], [9.494, 6.756, 13.236], [3.157, 3.558, 9.564], [4.357, 10.012, 8.909], [9.771, 6.56, 8.134], [7.732, 6.353, 9.503], [6.4, 3.652, 8.101], [5.002, 7.804, 6.058], [8.697, 2.614, 5.574], [4.822, 2.13, 11.495], [8.28, 0.032, 5.601], [10.485, 0.892, 11.208], [6.658, 4.974, 14.67], [2.218, 2.285, 11.642], [8.356, 10.463, 8.767], [9.173, 1.748, 14.997], [9.693, 9.328, 12.616], [6.719, 10.214, 6.005], [3.318, 1.574, 5.746], [5.481, 2.404, 7.53], [1.47, 10.47, 13.276], [0.008, 0.202, 12.718], [8.514, 4.124, 6.132], [2.08, 0.653, 9.601], [6.064, 8.851, 5.38], [7.094, 5.236, 10.554], [5.025, 8.459, 12.423], [1.253, 4.799, 7.841], [5.154, 1.542, 13.084], [6.319, 2.414, 19.908], [6.902, 9.786, 15.029], [7.784, 2.411, 21.301], [10.166, 7.727, 18.15], [2.617, 3.801, 17.352], [1.066, 5.914, 19.912], [1.066, 9.418, 19.908], [1.069, 2.417, 19.918], [9.042, 9.427, 19.711], [3.83, 7.668, 21.667], [8.519, 0.414, 15.701], [10.334, 4.127, 18.02], [2.66, 3.22, 14.83], [6.636, 4.16, 21.73], [3.793, 9.428, 19.712], [1.373, 7.507, 15.558], [5.762, 2.751, 16.239], [3.828, 4.166, 21.678], [5.206, 7.662, 20.202], [7.789, 5.911, 21.3], [1.774, 5.544, 14.59], [1.391, 7.667, 21.72], [9.044, 2.415, 19.719], [5.2, 0.664, 20.2], [6.019, 7.3, 16.442], [3.902, 0.662, 13.544], [4.374, 5.971, 15.839], [10.45, 0.667, 20.203], [5.14, 0.685, 18.143], [8.3, 6.116, 14.676], [3.866, 9.698, 17.418], [6.642, 7.662, 21.726], [3.45, 5.674, 17.68], [3.512, 4.786, 14.136], [7.789, 9.416, 21.297], [4.24, 2.408, 17.522], [2.474, 8.391, 16.914], [5.117, 9.211, 15.808], [2.538, 5.914, 21.297], [6.316, 9.413, 19.912], [2.537, 2.415, 21.306], [9.076, 4.166, 21.674], [4.911, 4.326, 18.138], [1.384, 0.664, 21.73], [10.378, 2.438, 15.81], [1.417, 5.986, 17.037], [9.828, 5.304, 15.646], [7.744, 6.282, 16.796], [9.076, 0.664, 21.676], [2.555, 8.013, 14.055], [4.889, 7.558, 18.034], [9.587, 5.913, 17.632], [6.633, 0.664, 21.726], [10.17, 8.496, 15.731], [3.826, 0.667, 21.674], [1.388, 4.168, 21.732], [10.454, 7.667, 20.199], [9.331, 9.447, 17.376], [3.224, 9.351, 12.872], [10.452, 4.164, 20.206], [7.12, 7.816, 14.646], [9.043, 5.917, 19.715], [9.08, 7.668, 21.668], [3.796, 5.912, 19.714], [2.537, 9.419, 21.296], [3.793, 2.419, 19.72], [5.201, 4.16, 20.206], [10.234, 0.522, 18.06], [6.317, 5.91, 19.915], [1.092, 4.083, 16.03], [7.367, 9.0, 16.936], [9.678, 1.322, 13.528], [2.498, 1.261, 14.804], [3.107, 0.883, 16.665], [9.755, 2.302, 17.88], [9.51, 3.46, 11.021], [5.37, 3.02, 13.778], [6.596, 2.085, 10.588]]}, "structure_after_r2SCAN": {"cell_angstrom": [10.5, 10.5, 27.0], "elements": "O O O O Si O Si O O O O O Si O O Si Si Si O Si Si O O O Si O Si O O Si O O O Si O O O O O Si Si O O Si O O O O O Si Si O O O O O O Si Si O Si O O O Si Si O O Si O O Si O Hf Hf O O O O O O O O O O O O Hf O O Hf Hf O O O Hf Hf O O Hf O Hf Hf O Hf Hf Hf Hf O O Hf O Hf O O O O O O O O O O Hf O O O O Hf Hf Hf Hf O O O O Hf O Hf O O Hf O O Li O Li Li O Li", "tags": "010011110010000101000110111100010010000011101100100010111111000110101101212112222211122112221222111211121121112222121111211121222112122222212111111111", "positions_angstrom": [[7.958, 3.794, 7.628], [6.187, 8.562, 9.975], [5.118, 6.359, 5.328], [9.864, 5.05, 6.077], [2.86, 9.73, 9.526], [0.647, 2.927, 9.683], [3.516, 3.161, 11.17], [6.466, 0.607, 13.432], [9.252, 0.925, 7.78], [0.346, 1.408, 5.646], [5.942, 6.177, 11.236], [6.62, 9.999, 7.642], [1.799, 3.466, 8.591], [5.679, 4.941, 7.417], [5.818, 0.955, 5.469], [9.216, 7.846, 12.131], [1.825, 1.175, 6.324], [6.502, 3.353, 14.909], [1.164, 7.209, 6.535], [4.845, 2.131, 6.02], [5.746, 4.946, 5.784], [6.356, 3.928, 9.69], [8.004, 2.798, 14.71], [1.703, 10.051, 6.33], [1.239, 1.615, 10.526], [7.633, 8.042, 11.935], [6.122, 7.804, 11.444], [8.149, 4.498, 11.421], [5.318, 7.782, 7.658], [0.31, 5.913, 7.109], [3.46, 8.271, 5.983], [3.601, 4.438, 12.122], [8.858, 8.914, 8.809], [5.643, 9.071, 8.591], [2.803, 9.059, 10.952], [2.117, 8.838, 8.408], [7.311, 4.863, 5.319], [4.976, 3.59, 5.268], [1.847, 2.175, 7.612], [2.095, 8.552, 6.81], [9.011, 7.324, 9.312], [9.851, 7.428, 10.679], [7.626, 0.752, 9.872], [9.296, 1.217, 6.15], [9.514, 6.704, 13.198], [3.156, 3.554, 9.549], [4.357, 10.012, 8.909], [9.771, 6.56, 8.134], [7.724, 6.352, 9.466], [6.4, 3.652, 8.101], [5.002, 7.804, 6.058], [8.697, 2.614, 5.574], [4.815, 2.096, 11.456], [8.28, 0.032, 5.601], [10.496, 0.839, 11.153], [6.7, 4.953, 14.65], [2.208, 2.285, 11.625], [8.381, 10.466, 8.791], [9.186, 1.715, 14.946], [9.718, 9.292, 12.598], [6.719, 10.214, 6.005], [3.318, 1.574, 5.746], [5.481, 2.404, 7.53], [1.492, 10.462, 13.218], [0.021, 0.174, 12.677], [8.514, 4.124, 6.132], [2.103, 0.654, 9.578], [6.064, 8.851, 5.38], [7.095, 5.242, 10.528], [5.047, 8.453, 12.417], [1.253, 4.799, 7.841], [5.176, 1.512, 13.05], [6.336, 2.359, 19.866], [6.899, 9.757, 15.016], [7.8, 2.357, 21.259], [10.186, 7.68, 18.108], [2.624, 3.746, 17.356], [1.082, 5.86, 19.87], [1.083, 9.364, 19.866], [1.085, 2.362, 19.876], [9.058, 9.372, 19.669], [3.847, 7.613, 21.625], [8.543, 0.382, 15.641], [10.354, 4.085, 17.967], [2.713, 3.188, 14.836], [6.653, 4.105, 21.688], [3.81, 9.374, 19.67], [1.348, 7.449, 15.523], [5.77, 2.699, 16.164], [3.845, 4.111, 21.636], [5.223, 7.608, 20.16], [7.805, 5.856, 21.258], [1.767, 5.484, 14.557], [1.408, 7.612, 21.678], [9.061, 2.36, 19.677], [5.217, 0.61, 20.158], [5.993, 7.266, 16.382], [3.923, 0.649, 13.534], [4.369, 5.926, 15.784], [10.467, 0.612, 20.161], [5.15, 0.639, 18.093], [8.33, 6.12, 14.683], [3.862, 9.661, 17.384], [6.658, 7.607, 21.684], [3.476, 5.607, 17.66], [3.515, 4.765, 14.123], [7.805, 9.361, 21.255], [4.249, 2.355, 17.482], [2.438, 8.426, 16.81], [5.099, 9.162, 15.756], [2.555, 5.86, 21.255], [6.332, 9.359, 19.87], [2.554, 2.361, 21.264], [9.093, 4.111, 21.632], [4.944, 4.271, 18.081], [1.401, 0.609, 21.688], [10.387, 2.408, 15.756], [1.466, 5.953, 17.006], [9.852, 5.281, 15.625], [7.754, 6.301, 16.764], [9.092, 0.609, 21.634], [2.511, 7.962, 13.987], [4.876, 7.503, 17.979], [9.584, 5.872, 17.609], [6.65, 0.61, 21.684], [10.107, 8.388, 15.672], [3.843, 0.612, 21.632], [1.404, 4.113, 21.69], [10.47, 7.612, 20.156], [9.33, 9.392, 17.354], [3.236, 9.32, 12.88], [10.469, 4.109, 20.164], [7.123, 7.802, 14.597], [9.06, 5.862, 19.672], [9.097, 7.613, 21.626], [3.812, 5.857, 19.672], [2.554, 9.364, 21.254], [3.81, 2.364, 19.678], [5.217, 4.106, 20.164], [10.24, 0.463, 18.002], [6.334, 5.855, 19.873], [1.109, 4.04, 16.028], [7.35, 8.998, 16.891], [9.697, 1.305, 13.47], [2.514, 1.25, 14.784], [3.114, 0.846, 16.625], [9.778, 2.253, 17.851], [9.618, 3.561, 11.048], [5.412, 3.005, 13.707], [6.653, 2.109, 10.651]]}, "run_times": ["melt and quench of 2 cells with the learned potential PET-MAD, 64 runs (150 atoms): 2,123 to 4,184 s each on 4 vCPUs (AMD EPYC, Intel Xeon).", "r²SCAN relaxation, 127 runs (150 atoms): 63 to 584 s each on 16 vCPUs (AMD EPYC, Intel Xeon).", "HSE06 single point, 4 runs (150 atoms): 293 to 664 s each on 16 vCPUs (AMD EPYC)."]}